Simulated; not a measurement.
{"formula": "InGa4Sn", "space_group": "P6/mmm", "property": "plasma frequency and Fermi velocity", "method": {"name": "r²SCAN", "program": "The DFT code and BoltzTraP2 26.3.1", "known_error": "In our tests on 28 metals, its plasma frequencies missed the measured ones by 13% in the median and were mostly too high, most of all in the magnets Fe and FeSn, at 1.7 and 2.6 times the measured."}, "notes": ["BoltzTraP2 interpolated the bands from 288 irreducible k-points. The sums over the Fermi surface are at 300 K, without spin–orbit coupling. The plasma frequency is Drude's, unscreened. All electrons are taken to have one mean free path λ, which isn't calculated. Correlations that make electrons heavier are left out.", "The remaining notes are on the crystal's structure and ground state.", "r²SCAN puts grey tin, the reference for Sn, about 0.1 eV per atom too far below white tin, the metal (against the real difference in Mehl et al., arXiv:2010.07168). So a metal's formation energy can be about 0.1 eV too high for each Sn atom, as our fit to measured intermetallics also finds, with a wide scatter. That changes its energy above the hull only where elemental Sn is a competing phase."], "caution": "The crystal's structure or ground state is in some doubt; see the notes after the results.", "structure": {"cell": {"a": 4.306, "c": 8.37}, "sites": [["In", "1a", 0, 0, 0], ["Ga", "4h", "1/3", "2/3", 0.2516], ["Sn", "1b", 0, 0, 0.5]], "relaxed_in": "r²SCAN", "starting_structure": "a calculated one from the Alexandria database"}, "values": {"plasma_frequency_eV": 7.86, "rms_fermi_velocity_1e5_m_per_s": 11.5, "resistivity_times_mean_free_path_1e-16_ohm_m2": 9.68, "lowest_plasma_frequency_eV": 7.01, "highest_plasma_frequency_eV": 8.24, "resistivity_times_mean_free_path_along_best_axis_1e-16_ohm_m2": 8.68, "resistivity_times_mean_free_path_along_worst_axis_1e-16_ohm_m2": 12.5}, "ground_state": {"method": "r²SCAN", "program": "dft", "energy_above_hull_meV_per_atom": 136, "magnetic_order": "none"}, "notes_on_the_results": {"notes": ["The plasma frequency is 8.24 eV in the ab plane and 7.01 along c, with a root mean square of 7.86. On their own k-mesh, these sums have 0.40 states per eV and atom at the Fermi level.", "The resistivity times λ is 8.68 × 10⁻¹⁶ Ω m² in the ab plane and 12.5 along c, with a harmonic mean of 9.68.", "The remaining notes are on the crystal's structure and ground state.", "The crystal's relaxation moved far from the starting structure."]}, "run_times": {"this_property": ["r²SCAN single point with band energies, 2 runs (6 atoms, 405 k-points): 9 s (bands at 64 k-points) and 13 s (bands at 135 k-points) on 4 vCPUs (AMD EPYC).", "r²SCAN single point with band energies, 3 runs (6 atoms, 405 k-points): from 7 s (bands at 288 k-points) to 10 s (bands at 320 k-points) on 16 vCPUs (AMD EPYC), summing to 25 s.", "BoltzTraP2, band interpolation and Boltzmann transport, 3 runs (6 atoms, 8 bands): from 13 s (135 irreducible k-points) to 17 s (64 irreducible k-points) on 4 vCPUs (AMD EPYC), summing to 46 s.", "Together these used 11 vCPU-minutes."]}}